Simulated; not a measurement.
{"formula": "HfFeGa5", "space_group": "P4/mmm", "property": "relaxed structure and formation energy", "method": {"name": "r²SCAN", "program": "dft", "known_error": "On magnetic metals in our tests, it missed measured formation enthalpies by 0.08 eV per atom and volumes by 2% on average. Its competing phases and elements may have used any of our builds. Put on one zero, their energies agreed within 0.13 meV per atom in nine of ten, but about one magnetic run in fifty ended in another state."}, "notes": ["A learned potential took the relaxation's first steps, and DFT finished it. No distortion of lower symmetry was looked for, except any that an order of spins or orbitals brings, so the crystal may be unstable against one.", "The values with spin–orbit coupling rest on a further run, with no atom moved and the spins started along c. All the others leave it out.", "The hull is built from a list of measured and predicted phases of these elements, in the same method. Most of those were relaxed by a learned potential and then loosely by DFT, which in a few left the potential's cell as it was.", "In our tests the cohesive energies of 22 transition metals missed by 0.4 eV per atom on average, and a compound carries its elements' errors in proportion.", "The states at the Fermi level are averaged over about 0.1 eV.", "A label such as Ga1 counts that element's sites, in the structure's order.", "The formation energy is relative to hcp Hf, ferromagnetic bcc Fe and α-Ga.", "Our list of phases has no other structure of this formula, so none was compared.", "r²SCAN puts the magnetic metals Cr, Fe and Co too low in energy beside many of their compounds, so one that has been made can seem unstable, most of all where that element is among its competing phases. In our tests, the formation energies of CoSb, Co₂P, Zr₂Co, HfCo₂, FeGe, FeSi and Cr₃Si lay about 0.1 to 0.2 eV per atom above measured ones, but those of Pt's alloys with Cr or Fe (CrPt₃, FePt, FePt₃ and Fe₃Pt) lay about as far below.", "r²SCAN can give a metal moments that are too large, or that the real one lacks, and can choose the wrong order."], "values": {"formation_energy_eV_per_atom": -0.272, "energy_above_hull_meV_per_atom": 13, "cohesive_energy_eV_per_atom": 3.88, "band_gap_eV": 0.0, "states_at_fermi_level_per_eV_per_atom": 0.36, "unenhanced_sommerfeld_coefficient_mJ_per_K2_per_mol_of_atoms": 0.85, "density_g_per_cm3": 8.66, "volume_Å3_per_atom": 15.96, "magnetic_order": "antiferromagnetic", "kind_of_order_is_decided_in_this_method": true, "net_moment_μB_per_formula_unit": 0.0, "formation_energy_with_spin_orbit_eV_per_atom": -0.271, "band_gap_with_spin_orbit_eV": 0.0, "states_at_fermi_level_with_spin_orbit_per_eV_per_atom": 0.36, "dimensions_of_bonding": 3, "is_polar": false, "nearest_neighbours_Å": {"Fe–Ga": 2.43, "Ga–Ga": 2.62, "Hf–Ga": 2.88}, "neighbours": {"Hf": "12 Ga (8 at 2.88 and 4 at 2.90 Å) and 2 Fe at 3.33 Å", "Fe": "8 Ga at 2.43 Å and 2 Hf at 3.33 Å", "Ga1": "8 Ga at 2.88 Å and 4 Hf at 2.90 Å [cuboctahedron]", "Ga2": "2 Fe at 2.43 Å, 7 Ga (1 at 2.62, 2 at 2.88 and 4 at 2.90 Å) and 2 Hf at 2.88 Å"}, "lowest_mixture_of_other_formulas": [{"formula": "HfGa3", "space_group": "I4/mmm", "share_of_atoms": 0.533, "formation_energy_eV_per_atom": -0.412, "structure_is_from": "the Materials Project"}, {"formula": "FeGa3", "space_group": "P4_2/mnm", "share_of_atoms": 0.343, "formation_energy_eV_per_atom": -0.103, "structure_is_from": "the Materials Project"}, {"formula": "HfFe6Ga6", "space_group": "Immm", "share_of_atoms": 0.124, "formation_energy_eV_per_atom": -0.246, "structure_is_from": "the Materials Project"}], "energy_above_that_mixture_meV_per_atom": 13}, "structure": {"cell": {"a": 4.097, "c": 6.656}, "sites": [["Hf", "1a", 0, 0, 0], ["Fe", "1b", 0, 0, 0.5], ["Ga", "1c", 0.5, 0.5, 0], ["Ga", "4i", 0, 0.5, 0.3032]], "relaxed_in": "r²SCAN", "before_relaxation": {"source": "a calculated one from the Alexandria database", "space_group": "P4/mmm", "cell": {"a": 4.118, "c": 6.681}, "sites": [["Hf", "1a", 0, 0, 0], ["Fe", "1b", 0, 0, 0.5], ["Ga", "1c", 0.5, 0.5, 0], ["Ga", "4i", 0, 0.5, 0.3054]]}}, "notes_on_the_results": {"notes": ["The relaxed crystal is itself among the listed phases, one built by analogy with a form of HfCoGa₅."]}, "run_times": {"relaxation_and_ground_state": ["The learned potential PET-OMat, first guess at the structure, which DFT may not use (7 atoms): 11 s on 4 vCPUs (AMD EPYC).", "r²SCAN single point, 12 runs: from 9 s (7 atoms, 96 k-points, spin-polarised) to 33 s (7 atoms, 810 k-points, spin-polarised) on 4 vCPUs (AMD EPYC), summing to 3.7 min.", "r²SCAN single point, 2 runs (14 atoms, spin-polarised): 12 s (192 k-points, light settings) and 14 s (392 k-points) on 16 vCPUs (AMD EPYC).", "r²SCAN relaxation (7 atoms, 384 k-points, 5 steps): 13 s on 4 vCPUs (AMD EPYC).", "r²SCAN relaxation, 6 runs: from 10 s (7 atoms, 810 k-points, 4 steps) to 18 s (14 atoms, 147 k-points, spin-polarised, 6 steps) on 16 vCPUs (AMD EPYC), summing to 86 s.", "r²SCAN single point with band energies (14 atoms, 392 k-points, bands at 111 k-points, spin-polarised): 25 s on 16 vCPUs (AMD EPYC).", "r²SCAN single point with density of states (14 atoms, 75 k-points, 600-point k-mesh for the density of states, spin-polarised): 17 s on 16 vCPUs (AMD EPYC).", "r²SCAN+SOC single point with density of states (14 atoms, 75 k-points, 600-point k-mesh for the density of states): 52 s on 16 vCPUs (AMD EPYC).", "Together these used 71 vCPU-minutes."]}}